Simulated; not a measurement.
{"formula": "Sc4C3", "space_group": "I-43d", "property": "Seebeck coefficient against doping and temperature", "of": {"carriers": "holes"}, "method": {"name": "Boltzmann equation at a constant relaxation time, on r²SCAN's bands with spin–orbit coupling", "program": "The DFT code and BoltzTraP2 26.3.1", "known_error": "In our tests on 18 doped crystals with gaps under 1 eV in r²SCAN, it missed 76 measured coefficients by 24 μV/K in the median, and nine in ten by under 100."}, "notes": ["BoltzTraP2 interpolated the bands from 87 k-points that symmetry leaves distinct, and misses further points near the edges by about 3 meV.", "The undoped values hang on the gap, and the coefficient above all on the assumption that electrons and holes have the same relaxation time. At 300 K they hold only for a perfect crystal, since a real one's defects can outnumber so few carriers. At 300 K the coefficient can be tens of μV/K off, since the sums count no state over 18 kT from the Fermi level.", "Each mass is that of one parabolic band with as many holes and the same conductivity or Seebeck coefficient. Those are of the holes alone, and count the undoped crystal's own among them.", "While one sign of carrier conducts, the coefficient depends on how the relaxation time changes with energy, and not on its length. The second set of values has scattering in proportion to the density of states, which in doped crystals missed measurements by more, nearly always falling short, and sometimes had the wrong sign.", "The highest power factor is sought among the dopings of 10¹⁷ to 10²¹ per cm³ that give the coefficient the carriers' own sign, and leave the Fermi level within 0.5 eV of the gap.", "Doping only moves the Fermi level in the static crystal's bands, which is crude at 10²¹ per cm³. Phonon drag and polarons are left out, and whether the crystal can be so doped or so heated isn't calculated.", "The remaining notes are on the crystal's structure and ground state.", "In an intermetallic compound, boride, carbide or silicide of a transition metal, the gap in r²SCAN can be too wide as well as too narrow."], "caution": "Some of these results are doubtful; see the notes after them.", "values": {"net_doping_per_cm3": [1e+18, 1e+19, 1e+20, 1e+21], "seebeck_coefficient_microvolt_per_K": {"300 K": [403, 213, 71, null], "600 K": [476, 302, 131, 41], "900 K": [295, 330, 177, 61]}, "seebeck_coefficient_with_scattering_by_density_of_states_microvolt_per_K": {"300 K": [341, 160, 34, null], "600 K": [426, 241, 77, -1], "900 K": [338, 280, 113, 3]}, "conductivity_over_relaxation_time_1e18_per_ohm_m_s": {"300 K": [0.13, 1.3, 11, null], "600 K": [0.12, 1.2, 10, 62], "900 K": [0.49, 1.2, 9.6, 60]}, "undoped_seebeck_coefficient_microvolt_per_K": {"300 K": 257, "600 K": 282, "900 K": 268}, "undoped_seebeck_coefficient_with_scattering_by_density_of_states_microvolt_per_K": {"300 K": 668, "600 K": 458, "900 K": 340}, "undoped_conductivity_over_relaxation_time_1e18_per_ohm_m_s": {"300 K": 3.7e-05, "600 K": 0.032, "900 K": 0.44}, "undoped_carriers_of_each_sign_per_cm3": {"300 K": 180000000000000.0, "600 K": 2e+17, "900 K": 3.5e+18}, "fermi_level_below_the_valence_band_top_eV": {"300 K": [-0.05, 0.02, 0.15, null], "600 K": [-0.16, -0.04, 0.13, 0.49], "900 K": [-0.2, -0.11, 0.09, 0.48]}, "conductivity_mass_in_electron_masses": {"300 K": [0.22, 0.22, 0.25, null], "600 K": [0.24, 0.24, 0.27, 0.45], "900 K": [0.27, 0.27, 0.29, 0.47]}, "seebeck_mass_in_electron_masses": {"300 K": [0.5, 0.5, 0.53, null], "600 K": [0.52, 0.52, 0.54, 0.68], "900 K": [0.54, 0.54, 0.56, 0.69]}, "highest_power_factor_over_relaxation_time_1e10_W_per_m_K2_s": {"300 K": 6.6, "600 K": 18, "900 K": 31}, "doping_at_that_power_factor_per_cm3": {"300 K": 3e+19, "600 K": 9e+19, "900 K": 2e+20}, "seebeck_coefficient_at_that_power_factor_microvolt_per_K": {"300 K": 133, "600 K": 138, "900 K": 144}, "gap_of_these_bands_eV": 0.58}, "structure": {"cell": {"a": 7.203}, "sites": [["Sc", "16c", 0.0491, 0.0491, 0.0491], ["C", "12a", 0.375, 0, 0.25]], "relaxed_in": "r²SCAN", "starting_structure": "a calculated one from the Materials Project"}, "ground_state": {"method": "r²SCAN", "program": "dft", "energy_above_hull_meV_per_atom": 0, "magnetic_order": "none"}, "notes_on_the_results": {"notes": ["The undoped crystal's own electrons and holes change the coefficient by 10 μV/K or more up to 10¹⁸ per cm³ at 600 K and up to 10¹⁹ at 900 K, and the second set's often at heavier doping and lower temperature too. Those values hang on the gap, and on giving electrons and holes the same relaxation time. r²SCAN usually makes a gap too narrow. HSE06 gives these bands a gap of 1.01 eV.", "The bands have a gap of 0.58 eV, against a gap of 0.58 eV without spin–orbit coupling.", "Within 0.3 eV of their top, the valence bands have maxima at Γ (one valley, shared by 3 bands).", "A null Seebeck coefficient at one doping is where the Fermi level would lie over 0.5 eV beyond the gap, which wasn't calculated."]}, "run_times": {"this_property": ["r²SCAN+SOC single point with band energies, 4 runs (14 atoms, 5×5×5 k-mesh): from 23 s (bands at 16 k-points) to 38 s (bands at 27 k-points) on 16 vCPUs (AMD EPYC), summing to 2.0 min.", "BoltzTraP2, band interpolation and Boltzmann transport (14 atoms, 18 bands, 87 irreducible k-points): 8 s on 4 vCPUs (Intel Xeon).", "BoltzTraP2, band interpolation and search for valleys (14 atoms, 18 bands, 87 irreducible k-points): 11 s on 4 vCPUs (Intel Xeon).", "Together these used 34 vCPU-minutes."]}}